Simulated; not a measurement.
{"property": "formation energy and charge levels of a defect in a 2D semiconductor or insulator", "host": "monolayer PtSe₂ (1T)", "formula": "PtSe2", "defect": "the atoms of OH₂ on a site of Se", "symbol": "OH₂_Se", "series": ["Groups on a site of Se, in monolayer PtSe₂, with what is put in changing", "Monolayers with OH₂ on the site of an anion, with the host changing"], "method": "Plane-wave PAW DFT in our DFT code, on a free-standing monolayer that repeats only in its plane, with no symmetry and no vibrations. r²SCAN+rVV10 made 107 rough relaxations in a cell of 36 sites at one k-point, from different sites, remade bonds, random moves and net spins, and from the lowest neutral shapes among 120 relaxations in a learned potential. The search had no starts from the learned potential PET-MAD. In 3,051 other cases its starts gave a neutral form over 0.1 eV (4% of a typical gap) below the other first starts' in 1.0%, and such a form of another defect in 2.4%. That test covered only neutral states. r²SCAN+rVV10 relaxed the lowest few at each charge in the main cell of 75 sites at Γ, and HSE06, which has no dispersion here, relaxed the lowest few of those, and each charge's shape at the next. r²SCAN+rVV10 also tried HSE06's lowest. rev-vdW-DF2 relaxed only r²SCAN+rVV10's lowest, or failing that HSE06's. Each of these three functionals has its own lattice, which is held. Forces were brought under 0.025 eV/Å. The charges from −2 to +2 were tried. The screened hybrid is a single point on HSE06's structure. It is r²SCAN with a share of exact exchange that follows the sheet's calculated screening, from 6% at short range to 100% at long range. Spin–orbit coupling is only in the values that name it, which are single points with any moment along the normal. Each listed charge's lowest state in the main cell was tested by our DFT code's search for lower electronic states. A charged cell is corrected to a lone defect by our own form of the dielectric-slab correction (after Komsa and others, Phys. Rev. X 4, 031044), with r²SCAN+rVV10's static polarisabilities and the far atoms' potentials.", "lab_check_and_known_error": "This kind missed its lab check for levels, sites and ionisation energies, and passed it for the type of doping. The levels were measured by tunnelling in Mo and W dichalcogenides on substrates, while these sheets are free, and are themselves uncertain by 0.1 to 0.35 eV. With spin–orbit shifts added, HSE06's one-electron levels missed 21 measured depths by 0.30 eV on average (14% of the gap, against a mark of 10%), mostly by being shallower, and ordered 87% of clearly different pairs rightly. Its charge transition levels missed 12 by 0.29 eV (15%), the screened hybrid's by 0.27 (14%), and both ordered only 55% rightly. HSE06 had the measured type of doping in 24 of 26 cases, and the site, shape or spin in 10 of 14, some of them measured on thicker crystals, and two hosts' ionisation energies missed by 3% on average. Before doubtful measurements were set aside those were 25 of 29, 10 of 15 and, for three hosts, 6%. No formation energy was checked against a measurement. In r²SCAN+rVV10, and mostly in Mo and W dichalcogenides, a cell about twice as large moved formation energies and levels by 0.02 eV on average (under 1% of the mean energy or gap), though a shallow carrier's can move by 0.2. In that functional VASP repeated 49 formation energies to 0.02 eV on average (0.7% of their mean size), and 99 levels to under 0.01 eV (0.3% of the gap). In 59 cases from across this kind, a search with three times the starts found an HSE06 state that was over 0.1 eV lower (4% of a typical gap) at 10 of 195 charges, by up to 0.85 eV, though at none in a Mo or W dichalcogenide.", "definitions": "A defect counts as named while its guests stay near their sites and no other atom leaves its own by most of a bond. Other defects of the same atoms, such as swaps, weren't searched in full. Charge transition levels are thermodynamic, between the lowest shapes and spins found at each charge, and include the weakly screened energy of charging a sheet in vacuum. Of the band gaps, only the screened hybrid's and G₀W₀'s have that energy too, so a level just beyond another method's edge (a negative depth) can be inside a free sheet's gap. The screened hybrid's depths can be a few tenths of an eV too large, as its gap is mostly wider than G₀W₀'s and lacks spin–orbit coupling. A substrate or a dielectric would narrow the gap, and make donors and acceptors shallower. A carrier spreads over the cell if its mean weight on the outer half of the atoms is over 60% of that on all. A charge that is only such a carrier isn't counted, and a method that doesn't hold a charge has no value for its levels. A defect that is positive at mid-gap acts as a donor, and one that is negative as an acceptor, while a neutral one may still be a deep trap. There two charges are given where a level lies within 0.1 eV, and a neutral defect's spread carrier counts as given up. The screening length is 2π times the in-plane polarisability. One-electron levels are Kohn–Sham eigenvalues above that method's valence band, aligned by the far atoms with no charge correction. They're among the ten bands on either side of the last filled one, less those that spread over the cell. Without spin or spin–orbit coupling each holds two electrons. HSE06's solid reservoirs have r²SCAN+rVV10's cells, which are scaled to its own minimum unless they hold layers, chains or molecules. In a limit that is rich in one of the host's elements, the monolayer sets the other's, and no further compound is considered. A method in which the monolayer is unstable against its elements has no such limits. Heights count from the bent sheet, and nearest atoms are in Å from the defect's middle, with z along the normal. Moments are Hirshfeld's. A small v is a vacancy.", "notes": ["HSE06 suits metals poorly, so its formation energies that rest on metallic Pt are less sure, though the levels don't rest on that. In HSE06, r²SCAN+rVV10 and rev-vdW-DF2 that metal has a cohesion of about 4.9, 6.1 and 5.9 eV an atom.", "OH₂_Se(+2) fits the model of its charge poorly, so its correction is less sure.", "OH₂_Se(0) is counted, in r²SCAN+rVV10 and the runs that start from it, with another shape. There: One O lies 0.16 Å inwards and 0.61 Å sideways from a site of Se, with 1 H at 0.97 Å and 2 Pt at 2.19 Å. From it, that site's other neighbours are 1 Pt at 3.08 Å. One H lies 0.31 Å inwards and 1.07 Å sideways from a site of Se, with 1 Pt at 1.56 Å. One H lies 0.68 Å outwards and 1.09 Å sideways from a site of Se, with 1 O at 0.97 Å.", "OH₂_Se(0) has opposed moments in HSE06, which favours them, so it may be a broken-symmetry stand-in for the true spin state. Its largest moment is 0.4 μB there, and 0.0 in r²SCAN+rVV10.", "OH₂_Se(-2) fits the model of its charge poorly, so its correction is less sure."], "host_values": {"lattice_constants_Å": {"HSE06": [3.692], "r²SCAN+rVV10": [3.684], "rev-vdW-DF2": [3.719]}, "bonds_in_HSE06_Å": {"Pt–Se": [2.5]}, "band_gap_eV": {"HSE06": 1.98, "screened hybrid": 2.47, "r²SCAN+rVV10": 1.57, "rev-vdW-DF2": 1.3, "r²SCAN+rVV10 with spin–orbit coupling": 1.4, "G₀W₀ from r²SCAN, on HSE06's structure": 2.35}, "valence_band_from_the_vacuum_eV": {"HSE06": -6.13, "screened hybrid": -6.44, "r²SCAN+rVV10": -5.95, "rev-vdW-DF2": -5.86, "r²SCAN+rVV10 with spin–orbit coupling": -5.75}, "static_screening_length_in_r²SCAN+rVV10_Å": 45.9, "formation_energy_eV_per_formula_unit": {"HSE06": -1.55, "r²SCAN+rVV10": -1.06, "rev-vdW-DF2": -0.88}}, "formation_energy_when_neutral_eV": {"caution": "Some of these results are doubtful; see the notes after them.", "from O₂ gas, H₂ gas and solid Se (P3_121)": {"HSE06": -0.59, "r²SCAN+rVV10": -0.75, "rev-vdW-DF2": -0.73}, "on the two limits": "They are lower bounds, since a guest's own compounds with the host's elements may form first, which can raise them by several eV.", "Pt-rich, with O from O₂ gas and H from H₂ gas": {"HSE06": -1.37, "r²SCAN+rVV10": -1.28, "rev-vdW-DF2": -1.17}, "Se-rich, with O from O₂ gas and H from H₂ gas": {"HSE06": -0.59, "r²SCAN+rVV10": -0.75, "rev-vdW-DF2": -0.73}, "notes_on_the_results": {"caution": ["The defect overlaps its images, so this value depends on the cell's size. In r²SCAN+rVV10 it moves by +0.12 eV from Γ to the zone's boundary. At the charge 0, r²SCAN+rVV10 has another shape or spin than HSE06, and rev-vdW-DF2 starts from that. In that shape the group has parted."]}}, "charge_with_the_Fermi_level_at_mid_gap": {"HSE06": "0", "screened hybrid": "0", "r²SCAN+rVV10": "0", "rev-vdW-DF2": "0"}, "charges_stable_within_the_gap": {"HSE06": [1, 0, -1], "screened hybrid": [1, 0, -1]}, "charge_transition_levels": [{"transition": "(+2/+1)", "from_the_vacuum_eV": {"HSE06": -6.51, "screened hybrid": -6.59, "r²SCAN+rVV10": -6.56, "rev-vdW-DF2": -6.52, "r²SCAN+rVV10 with spin–orbit coupling": -6.53}, "above_the_valence_band_eV": {"HSE06": -0.38, "screened hybrid": -0.14, "r²SCAN+rVV10": -0.61, "rev-vdW-DF2": -0.65, "r²SCAN+rVV10 with spin–orbit coupling": -0.78}, "below_the_conduction_band_eV": {"HSE06": 2.36, "screened hybrid": 2.62, "r²SCAN+rVV10": 2.18, "rev-vdW-DF2": 1.96, "r²SCAN+rVV10 with spin–orbit coupling": 2.17}}, {"transition": "(+1/0)", "caution": "Some of these results are doubtful; see the notes after them.", "from_the_vacuum_eV": {"HSE06": -5.72, "screened hybrid": -5.72, "r²SCAN+rVV10": -5.71, "rev-vdW-DF2": -5.73, "r²SCAN+rVV10 with spin–orbit coupling": -5.74}, "above_the_valence_band_eV": {"HSE06": 0.41, "screened hybrid": 0.72, "r²SCAN+rVV10": 0.24, "rev-vdW-DF2": 0.13, "r²SCAN+rVV10 with spin–orbit coupling": 0.02}, "below_the_conduction_band_eV": {"HSE06": 1.57, "screened hybrid": 1.75, "r²SCAN+rVV10": 1.33, "rev-vdW-DF2": 1.18, "r²SCAN+rVV10 with spin–orbit coupling": 1.38}, "notes_on_the_results": {"caution": ["At the charge 0, r²SCAN+rVV10 has another shape or spin than HSE06, and rev-vdW-DF2 starts from that. In that shape the group has parted."]}}, {"transition": "(0/-1)", "caution": "Some of these results are doubtful; see the notes after them.", "from_the_vacuum_eV": {"HSE06": -4.6, "screened hybrid": -4.61, "r²SCAN+rVV10": -4.59, "rev-vdW-DF2": -4.7, "r²SCAN+rVV10 with spin–orbit coupling": -4.54}, "above_the_valence_band_eV": {"HSE06": 1.54, "screened hybrid": 1.83, "r²SCAN+rVV10": 1.36, "rev-vdW-DF2": 1.16, "r²SCAN+rVV10 with spin–orbit coupling": 1.21}, "below_the_conduction_band_eV": {"HSE06": 0.44, "screened hybrid": 0.64, "r²SCAN+rVV10": 0.21, "rev-vdW-DF2": 0.14, "r²SCAN+rVV10 with spin–orbit coupling": 0.18}, "notes_on_the_results": {"caution": ["At the charge 0, r²SCAN+rVV10 has another shape or spin than HSE06, and rev-vdW-DF2 starts from that. In that shape the group has parted."]}}, {"transition": "(-1/-2)", "from_the_vacuum_eV": {"HSE06": -3.83, "screened hybrid": -3.82, "r²SCAN+rVV10": -3.77, "rev-vdW-DF2": -3.84, "r²SCAN+rVV10 with spin–orbit coupling": -3.74}, "above_the_valence_band_eV": {"HSE06": 2.3, "screened hybrid": 2.62, "r²SCAN+rVV10": 2.18, "rev-vdW-DF2": 2.03, "r²SCAN+rVV10 with spin–orbit coupling": 2.02}, "below_the_conduction_band_eV": {"HSE06": -0.32, "screened hybrid": -0.15, "r²SCAN+rVV10": -0.61, "rev-vdW-DF2": -0.72, "r²SCAN+rVV10 with spin–orbit coupling": -0.62}}], "agreement_of_the_methods": "HSE06, r²SCAN+rVV10 and rev-vdW-DF2 agree on the sign of the formation energy from the elements, and span 0.16 eV, or 21% of the largest. HSE06, screened hybrid, r²SCAN+rVV10 and rev-vdW-DF2 agree on its charge at mid-gap. From the vacuum, the 4 functionals' (+2/+1) levels span 0.08 eV, or 4% of HSE06's gap. From the vacuum, the 4 functionals' (+1/0) levels span 0.02 eV, or 1% of HSE06's gap. From the vacuum, the 4 functionals' (0/-1) levels span 0.11 eV, or 6% of HSE06's gap. From the vacuum, the 4 functionals' (-1/-2) levels span 0.07 eV, or 4% of HSE06's gap.", "states": [{"charge": 2, "method": "HSE06", "net_spin_μB": 0, "structure": "One O lies 0.56 Å outwards and 0.50 Å sideways from a site of Se, with 2 H at 0.97 Å and 1 Pt at 2.40 Å. From it, that site's other neighbours are 2 Pt at 3.11 and 3.13 Å. One H lies 1.14 Å outwards and 0.99 Å sideways from a site of Se, with 1 O at 0.97 Å. One H lies 1.15 Å outwards and 0.95 Å sideways from a site of Se, with 1 O at 0.97 Å.", "Bader_charges_e": ["O -1.17", "H +0.62", "H +0.62"], "one_electron_levels_in_the_gap_eV": {"HSE06": ["0.86: empty, 60% on Se, 36% on Pt", "1.42: empty, 56% on Se, 42% on Pt", "1.82: empty, 55% on Se, 41% on Pt"], "r²SCAN+rVV10 with spin–orbit coupling": ["0.31 (×2): empty", "0.79 (×2): empty", "1.17 (×2): empty"]}, "charge_correction_eV": 3.02, "nearest_atoms": ["O 0.00 0.07 1.92", "H -0.77 -0.05 2.50", "H 0.77 -0.02 2.50", "Pt 0.01 -1.61 0.20", "Pt -1.85 1.64 -0.01", "Pt 1.88 1.65 -0.02", "Se -1.87 -2.68 1.42", "Se 1.90 -2.67 1.42", "Se -3.64 0.58 1.33", "Se 3.67 0.59 1.33", "Se 1.81 -0.54 -1.18", "Se -1.78 -0.54 -1.18", "Se 0.02 2.68 -1.30", "Se -1.82 3.74 1.29", "Se 1.85 3.74 1.29"]}, {"charge": 1, "method": "HSE06", "net_spin_μB": 1, "structure": "One O lies 0.19 Å outwards and 0.42 Å sideways from a site of Se, with 2 H at 0.97 Å. From it, that site's other neighbours are 3 Pt at 2.45 (×2) and 3.06 Å. One H lies 0.21 Å outwards and 0.56 Å sideways from a site of Se, with 1 O at 0.98 Å. One H lies 1.10 Å outwards and 0.74 Å sideways from a site of Se, with 1 O at 0.97 Å.", "largest_moments_μB": ["Se 0.40", "Pt 0.26"], "Bader_charges_e": ["O -1.17", "H +0.59", "H +0.62"], "one_electron_levels_in_the_gap_eV": {"HSE06": ["0.20: up, filled, 69% on Se, 24% on Pt, 5% on H", "1.53: up, empty, 54% on Se, 40% on Pt", "1.85: up, empty, 55% on Se, 41% on Pt", "1.17: down, empty, 57% on Se, 32% on Pt, 7% on H", "1.75: down, empty, 56% on Se, 39% on Pt", "1.87: down, empty, 56% on Se, 41% on Pt"], "r²SCAN+rVV10 with spin–orbit coupling": ["0.09: filled", "0.56: empty", "0.94: empty", "1.09: empty", "1.24 (×2): empty"]}, "charge_correction_eV": 0.78, "nearest_atoms": ["O 0.19 -0.11 1.54", "H -0.66 0.38 1.55", "H 0.47 -0.27 2.45", "Pt -2.06 1.20 -0.06", "Pt -0.13 -2.05 0.10", "Pt 1.72 1.15 0.10", "Se -3.86 0.15 1.26", "Se -2.05 3.29 1.26", "Se 1.71 -0.98 -1.22", "Se -1.95 -0.97 -1.23", "Se -0.13 2.19 -1.23", "Se 1.72 -3.12 1.39", "Se 3.57 0.08 1.39", "Se 1.66 3.29 1.36", "Se -2.01 -3.07 1.37"], "next_states_found": [{"higher_by_eV": {"HSE06": 0.0}, "net_spin_μB": 1, "structure": "One O lies 0.40 Å outwards and 0.53 Å sideways from a site of Se, with 2 H at 0.97 Å and 1 Pt at 2.30 Å. From it, that site's other neighbours are 2 Pt at 2.90 and 3.14 Å. One H lies 0.39 Å outwards and 0.66 Å sideways from a site of Se, with 1 O at 0.98 Å. One H lies 1.29 Å outwards and 0.89 Å sideways from a site of Se, with 1 O at 0.97 Å."}, {"higher_by_eV": {"HSE06": 0.06}, "net_spin_μB": 1, "structure": "One O lies 0.63 Å outwards and 0.72 Å sideways from a site of Se, with 2 H at 0.96 Å and 1 Pt at 2.29 Å. From it, that site's other neighbours are 2 Pt at 3.26 and 3.31 Å. One H lies 1.00 Å outwards and 0.93 Å sideways from a site of Se, with 1 O at 0.96 Å. One H lies 0.45 Å outwards and 0.54 Å sideways from a site of Se, with 1 O at 0.97 Å."}]}, {"charge": 0, "method": "HSE06", "net_spin_μB": 0, "structure": "One O lies 0.53 Å outwards and 0.71 Å sideways from a site of Se, with 2 H at 0.98 Å and 1 Pt at 2.23 Å. From it, that site's other neighbours are 2 Pt at 3.22 Å. One H lies 0.39 Å outwards and 0.78 Å sideways from a site of Se, with 1 O at 0.98 Å. One H lies 0.38 Å outwards and 0.77 Å sideways from a site of Se, with 1 O at 0.98 Å.", "largest_moments_μB": ["Se 0.36", "Se -0.36", "Pt -0.28", "Pt 0.28"], "Bader_charges_e": ["O -1.14", "H +0.59", "H +0.59"], "one_electron_levels_in_the_gap_eV": {"HSE06": ["0.33: up, filled, 66% on Se, 27% on Pt, 5% on H", "1.59: up, empty, 56% on Se, 37% on Pt, 6% on H", "0.33: down, filled, 66% on Se, 27% on Pt, 5% on H", "1.59: down, empty, 56% on Se, 37% on Pt, 6% on H"], "r²SCAN+rVV10 with spin–orbit coupling": ["1.31 (×2): empty"]}, "nearest_atoms": ["O 0.00 -0.39 1.90", "H 0.77 0.19 1.75", "H -0.77 0.20 1.74", "Pt 0.00 -1.89 0.25", "Pt 1.85 1.41 -0.01", "Pt -1.86 1.41 -0.02", "Se 3.67 0.36 1.33", "Se -3.68 0.36 1.33", "Se 1.77 -0.79 -1.13", "Se -1.77 -0.79 -1.13", "Se 1.90 -2.95 1.45", "Se -1.91 -2.95 1.45", "Se 0.00 2.41 -1.28", "Se -1.85 3.52 1.25", "Se 1.84 3.52 1.25"], "next_states_found": [{"higher_by_eV": {"HSE06": 0.1}, "net_spin_μB": 2, "structure": "One O lies 0.49 Å outwards and 0.69 Å sideways from a site of Se, with 2 H at 0.98 Å and 1 Pt at 2.22 Å. From it, that site's other neighbours are 2 Pt at 3.19 Å. One H lies 0.35 Å outwards and 0.78 Å sideways from a site of Se, with 1 O at 0.98 Å. One H lies 0.35 Å outwards and 0.77 Å sideways from a site of Se, with 1 O at 0.98 Å."}, {"higher_by_eV": {"HSE06": 0.12}, "net_spin_μB": 0, "structure": "One O lies 0.14 Å inwards and 0.61 Å sideways from a site of Se, with 1 H at 0.96 Å and 2 Pt at 2.17 Å. From it, that site's other neighbours are 1 Pt at 3.10 Å. One H lies 0.31 Å inwards and 1.08 Å sideways from a site of Se, with 1 Pt at 1.55 Å. One H lies 0.71 Å outwards and 1.07 Å sideways from a site of Se, with 1 O at 0.96 Å."}]}, {"charge": -1, "method": "HSE06", "net_spin_μB": 1, "structure": "One O lies 0.41 Å outwards and 0.68 Å sideways from a site of Se, with 2 H at 0.97 and 1.01 Å and 1 Pt at 2.18 Å. From it, that site's other neighbours are 2 Pt at 3.09 and 3.16 Å. One H lies 0.39 Å outwards and 0.86 Å sideways from a site of Se, with 1 O at 0.97 Å. One H lies 0.66 Å sideways from a site of Se, with 1 O at 1.01 Å.", "largest_moments_μB": ["Se 0.37", "Pt 0.32", "Se 0.06", "Pt 0.05"], "Bader_charges_e": ["O -1.14", "H +0.58", "H +0.57"], "one_electron_levels_in_the_gap_eV": {"HSE06": ["0.34: up, filled, 68% on Se, 27% on Pt", "0.82: up, filled, 66% on Se, 28% on Pt, 5% on H", "0.82: down, filled, 66% on Se, 25% on Pt, 7% on H", "1.67: down, empty, 56% on Se, 38% on Pt, 5% on H"], "r²SCAN+rVV10 with spin–orbit coupling": ["0.34: filled", "0.63: filled", "0.72: filled", "1.10: empty"]}, "charge_correction_eV": 0.74, "nearest_atoms": ["O -0.08 -0.38 1.78", "H 0.78 0.08 1.75", "H -0.71 0.30 1.39", "Pt -1.90 1.36 0.00", "Pt -0.04 -1.92 0.24", "Pt 1.84 1.38 -0.02", "Se 3.65 0.32 1.34", "Se -1.80 -0.81 -1.12", "Se -3.75 0.35 1.28", "Se 1.74 -0.82 -1.13", "Se -1.95 -2.96 1.45", "Se 1.88 -2.97 1.47", "Se -0.04 2.36 -1.26", "Se -1.92 3.49 1.22", "Se 1.81 3.49 1.25", "Pt 3.65 -1.85 0.09"], "next_states_found": [{"higher_by_eV": {"HSE06": 0.05}, "net_spin_μB": 1, "structure": "One O lies 0.39 Å outwards and 0.64 Å sideways from a site of Se, with 2 H at 0.97 and 1.01 Å and 1 Pt at 2.20 Å. From it, that site's other neighbours are 2 Pt at 3.07 and 3.11 Å. One H lies 0.56 Å sideways from a site of Se, with 1 O at 1.01 Å. One H lies 1.13 Å outwards and 1.11 Å sideways from a site of Se, with 1 O at 0.97 Å."}]}, {"charge": -2, "method": "HSE06", "net_spin_μB": 0, "structure": "One O lies 0.34 Å outwards and 0.66 Å sideways from a site of Se, with 2 H at 1.00 Å and 1 Pt at 2.15 Å. From it, that site's other neighbours are 2 Pt at 3.05 Å. One H lies 0.07 Å outwards and 0.77 Å sideways from a site of Se, with 1 O at 1.00 Å. One H lies 0.07 Å outwards and 0.76 Å sideways from a site of Se, with 1 O at 1.00 Å. Of the host's atoms, these have drawn apart: Pt–Se from 2.50 to 2.99 Å (×2).", "Bader_charges_e": ["O -1.13", "H +0.57", "H +0.57"], "one_electron_levels_in_the_gap_eV": {"HSE06": ["0.08: filled, 75% on Se, 24% on Pt", "0.69: filled, 72% on Se, 22% on Pt, 5% on H", "0.91: filled, 68% on Se, 28% on Pt"], "r²SCAN+rVV10 with spin–orbit coupling": ["0.10 (×2): filled", "0.60 (×2): filled", "0.84 (×2): filled"]}, "charge_correction_eV": 2.98, "nearest_atoms": ["O -0.34 0.19 1.72", "H 0.55 0.56 1.43", "H -0.21 -0.76 1.43", "Pt 2.08 0.97 0.03", "Pt 0.20 -2.29 0.03", "Pt -1.69 0.97 0.25", "Se 0.15 1.96 -1.11", "Se -1.62 -1.12 -1.11", "Se 2.14 3.07 1.29", "Se -1.59 -3.40 1.29", "Se 1.98 -1.15 -1.21", "Se -1.62 3.16 1.47", "Se -3.55 -0.18 1.47", "Se 3.93 -0.09 1.22", "Se 2.04 -3.36 1.22", "Pt 0.23 4.14 0.09", "Pt -3.47 -2.27 0.09"]}], "lowest_neutral_shapes_of_the_search": [{"method": "r²SCAN+rVV10, roughly, in the small cell", "above_the_lowest_eV": 0.0, "net_spin_μB": 0, "structure": "One O lies 0.17 Å inwards and 0.60 Å sideways from a site of Se, with 1 H at 0.97 Å and 2 Pt at 2.19 Å. From it, that site's other neighbours are 1 Pt at 3.05 Å. One H lies 0.30 Å inwards and 1.04 Å sideways from a site of Se, with 1 Pt at 1.57 Å. One H lies 0.68 Å outwards and 1.07 Å sideways from a site of Se, with 1 O at 0.97 Å."}, {"method": "r²SCAN+rVV10, roughly, in the small cell", "above_the_lowest_eV": 0.04, "net_spin_μB": 0, "structure": "One O lies 0.51 Å outwards and 0.72 Å sideways from a site of Se, with 2 H at 0.98 Å and 1 Pt at 2.25 Å. From it, that site's other neighbours are 2 Pt at 3.19 and 3.24 Å. One H lies 0.56 Å outwards and 0.89 Å sideways from a site of Se, with 1 O at 0.98 Å. One H lies 0.19 Å outwards and 0.63 Å sideways from a site of Se, with 1 O at 0.99 Å."}, {"method": "r²SCAN+rVV10, roughly, in the small cell", "above_the_lowest_eV": 0.07, "net_spin_μB": 0, "structure": "One O lies 0.08 Å inwards and 0.41 Å sideways from a site of Se, with 2 H at 0.98 and 1.09 Å and 2 Pt at 2.32 Å. From it, that site's other neighbours are 1 Pt at 2.91 Å. One H lies 0.28 Å inwards and 0.66 Å sideways from a site of Se, with 1 O at 1.09 Å and 1 Pt at 1.89 Å. One H lies 0.88 Å outwards and 0.58 Å sideways from a site of Se, with 1 O at 0.98 Å."}, {"method": "r²SCAN+rVV10, roughly, in the small cell", "above_the_lowest_eV": 0.09, "net_spin_μB": 0, "structure": "One O lies 0.49 Å outwards and 0.68 Å sideways from a site of Se, with 2 H at 0.97 and 0.99 Å and 1 Pt at 2.28 Å. From it, that site's other neighbours are 2 Pt at 3.15 and 3.20 Å. One H lies 0.14 Å outwards and 0.43 Å sideways from a site of Se, with 1 O at 0.99 Å. One H lies 1.22 Å outwards and 1.12 Å sideways from a site of Se, with 1 O at 0.97 Å."}], "run_times": ["r²SCAN+rVV10 single point in our DFT code (36 atoms): 16 s on 4 vCPUs (AMD EPYC).", "r²SCAN+rVV10 rough relaxations of the search, up to eight in turn, in our DFT code, 21 runs (38 atoms): 62 to 1,851 s each on 4 vCPUs (AMD EPYC 9755).", "relaxations with a learned potential, and not DFT (38 atoms): 4 s on one shared H100.", "r²SCAN+rVV10 single point in our DFT code, 7 runs (75 to 77 atoms): 33 to 231 s each on 16 vCPUs (AMD EPYC, AMD EPYC 9755).", "r²SCAN+rVV10 relaxation in our DFT code, 17 runs (77 atoms): 128 to 676 s each on 16 vCPUs (AMD EPYC 9755).", "HSE06 single point in our DFT code (75 atoms): 195 s on 16 vCPUs (AMD EPYC).", "HSE06 relaxation in our DFT code, 21 runs (77 atoms): 14 to 39 s each on one H100.", "HSE06 search for a lower electronic state in our DFT code, 7 runs (77 atoms): 33 to 57 s each on one H100.", "r²SCAN+rVV10 search for a lower electronic state in our DFT code, 8 runs (77 atoms): 340 to 2,006 s each on 16 vCPUs (AMD EPYC 9755, Intel Xeon 6975P-C).", "screened hybrid single point in our DFT code (75 atoms): 23 s on one H200.", "screened hybrid single point with a search for a lower electronic state in our DFT code, 5 runs (77 atoms): 40 to 94 s each on one H100.", "rev-vdW-DF2 single point in our DFT code (75 atoms): 33 s on 16 vCPUs (AMD EPYC).", "rev-vdW-DF2 relaxation with a search for a lower electronic state in our DFT code, 5 runs (77 atoms): 114 to 410 s each on 16 vCPUs (AMD EPYC 9755).", "r²SCAN+rVV10 spin–orbit single point in our DFT code (75 atoms): 12 s on one H100.", "r²SCAN+rVV10 spin–orbit single point with a search for a lower electronic state in our DFT code, 5 runs (77 atoms): 19 to 32 s each on one H100."]}